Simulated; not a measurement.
{"step": "MoF6* → MoF5* + F*", "covered_by": "CO*, 12 in the cell, or 10.7 a nm²", "face": "Mo(110)", "about": "Part of a network of reactions for the thermal atomic layer deposition of Mo on itself. The slab was cut from the crystal at rev-vdW-DF2's lattice (a = 3.149 Å), and is 6.7 Å thick, with its lowest 50% of atoms held. In rev-vdW-DF2's tests of this slab with Cl, CO and an adatom, a finer k-mesh than the energies' moved an energy of adsorption by up to 0.03 eV (1.5%), a wider cell (where the site was the same) by 0.02 eV (0.8%), and more held layers by 0.02 eV (0.9%), where the percentages are of those energies' mean size. ", "method": "Plane-wave PAW DFT in our DFT code. rev-vdW-DF2 made the structures and vibrations, from starts that learned potentials proposed, and r²SCAN+rVV10, optB88-vdW and RPBE are single points on those structures. optB88-vdW is close kin to rev-vdW-DF2, so their agreement shows little. RPBE has no dispersion, so it binds large fragments too weakly, to the slab and to each other. A star marks what is adsorbed. Energies are electronic, with no zero-point energy unless they say so. PET-MAD ran with D3 dispersion. The slab is Mo64, with its lowest 32 atoms held, in a cell of 1.12 nm² by 25 Å, with a dipole correction. Its k-mesh is 2×2 shifted for structures and 3×3 for energies, which are extrapolated from a Gaussian smearing of 0.2 eV. Each energy had a search for lower electronic states. rev-vdW-DF2's also tested for a magnet, and the other methods have spin only where it found one. In a bond or a structure the slab's atoms are marked (s) and the layer's (l), and z is from the slab's highest atom under the layer alone. Atoms count as bonded within 1.22 times the sum of their covalent radii plus 0.1 Å, and hollows of different stacking aren't told apart. Wavenumbers are with the slab held still, so by the reduced mass the stretch of a bond to one of its atoms is too low, by up to about half where that atom is much the lighter. The layer is held still too, so the stretch of a heavy atom's bond to one of its light atoms can be several times too low. The layer's copies are spectators, and whatever the equation names is added to them. Every structure has that same count, which stay whole on the slab but are arranged anew, and its energy is taken against the layer alone, as its own search arranged it, which needn't be the lowest way. What is added can squeeze the spectators into the rest of a small cell, which can cost more than on a wide face at this coverage. Only a metal atom that is added, bare or in a complex, may bond to spectators, and not if one of its ligands is their like. Any other bond to one counts as another species, and so as another step. Whether such a layer would form, or last at a process's temperature, isn't tested here. Each reactant and product is at its lowest found, in a cell of its own with the whole layer. But MoF6* was sought by landing the free molecule, so a lower form may lie behind a barrier. A path may pass through such a form, and the values still count from the given one.", "the_layer_alone_in_rev-vdW-DF2": {"copies_by_their_bonds": {"C to 1 Mo": 8, "C to 3 Mo": 4}}, "search": "The learned potential PET-MAD began 18 scans and 40 guesses with the bonds half made, tried tops in 80 further arrangements of the spectators, and refined the lowest. DFT tried 4 of its lowest paths, and a lower one may exist. Moves between sites, of the spectators too, are taken to be faster than the step.", "known_errors": ["Against 15 barriers of small molecules on Ru, Rh, Ir and NiAl, derived from measurements (three are those of functionals that match molecular beams, one of them RPBE), the mean absolute error was 0.41 eV (46% of the mean size) in rev-vdW-DF2, 0.50 (55%) in r²SCAN+rVV10, 0.35 (39%) in optB88-vdW and 0.16 (18%) in RPBE. On average rev-vdW-DF2 put the 7 from the gas 0.56 eV (77%) too low, the 5 splittings on the surface 0.29 eV (31%) too low and the 3 recombinations 0.28 eV (22%) too high. In rev-vdW-DF2, 29 differences between them of over 0.2 eV (0.87 on average) were 58% off, and 86% had the right sign. So rev-vdW-DF2 missed our pass mark (0.2 eV and 25%, with differences under 50% off and 85% right in sign). RPBE met it. Trends between faces are barely tested. No measured case had a halogen, a precursor or a large ligand, or was on Mo or a silicide.", "In all 26 whole reactions that were checked against tabulated enthalpies (of metal halides, carbonyls and RuO₄), all four methods put the way from the gaseous precursor to the film too far uphill, by a mean 1.6 to 1.9 eV a molecule (47% to 57% of the mean size). Their spread doesn't show this error, and how it's shared among the steps is unknown.", "That check is of clean faces. Among spectators only two values were checked, water's binding among O on Ru and CO's barrier to burning among O on Rh (with 0.44 of a layer, against the measured 0.5), and the mean absolute error was 0.18 eV (20% of the mean size) in rev-vdW-DF2, 0.33 (37%) in r²SCAN+rVV10, 0.18 (21%) in optB88-vdW and 0.27 (30%) in RPBE. These are too few for a pass.", "A lower arrangement may exist. A fragment that is no step's reactant has seldom had such a start.", "Of 161 random states and tops on covered faces, a search twice as long from another seed found one lower by over 0.1 eV for 29 (18%), by 1.12 eV at most, and only a higher one for 25. It found one for 1 of the 2 that had none.", "In 14 random cases with no spin in the narrower cells, VASP's r²SCAN+rVV10 gave the saddles' heights over their two ends within 0.008 eV of this program's on average (1.0% of their mean size), and 0.04 eV at worst."], "outcome": "The top is a saddle that was converged on DFT's forces, with a negative curvature along its mode. DFT relaxations from its two sides gave the structures before and after it. Those could stop at 0.05 eV/Å, so either may be a shelf and no true minimum.", "top_above_the_reactants_eV": {"covered": {"rev-vdW-DF2": 0.28, "r²SCAN+rVV10": 0.25, "optB88-vdW": 0.29, "RPBE": 0.32, "range": "0.07 eV, 25% of their mean size (0.04 eV without RPBE)"}, "clean": {"r²SCAN+rVV10": 0.56, "optB88-vdW": 0.61, "RPBE": 0.3}}, "top_above_the_free_molecule_eV": {"covered": {"rev-vdW-DF2": 0.07, "r²SCAN+rVV10": -0.78, "optB88-vdW": -0.08, "RPBE": 2.43, "range": "3.21 eV, 382% of their mean size (0.85 eV without RPBE)", "signs": "differ"}, "clean": {"r²SCAN+rVV10": -2.82, "optB88-vdW": -2.2, "RPBE": -1.16}}, "rise_of_the_top_from_the_clean_face_eV": {"r²SCAN+rVV10": 2.04, "optB88-vdW": 2.12, "RPBE": 3.59, "signs": "agree"}, "rates": {"about": "By transition-state theory, at kT/h over the highest in free energy of the top and the two sides, with no tunnelling, diffusion or count of equivalent paths. Where two fragments meet, a constant is per site, and is to be multiplied by both coverages. The adsorbate's atoms vibrate harmonically on a rigid slab, with imaginary modes and those under 50 cm⁻¹ raised to that, which understates the entropy of what is loosely bound. They leave out the layer's own vibrations and the entropy of its arrangements. The products apart have no energy here, so no rise to them is counted.", "°C": [200, 300, 400], "forward": {"rev-vdW-DF2_zero_point_change_to_the_top_eV": 0.0, "rev-vdW-DF2_prefactor_over_the_top_at_300_°C_per_s": "1.1e+12", "log10_rate_constant_per_s": {"rev-vdW-DF2": [9.1, 9.6, 10.0], "r²SCAN+rVV10": [9.4, 9.9, 10.2], "optB88-vdW": [9.0, 9.5, 9.9], "RPBE": [8.6, 9.2, 9.6], "range": [0.8, 0.7, 0.6], "range_without_RPBE": [0.4, 0.4, 0.3]}}, "from_the_gas": {"about": "Of an ideal gas that is trapped at every collision, and then either leaves or takes this step, on 15 sites a nm². It assumes a free way to where the path begins, which may be a ready hole in the layer, so the real chance may be orders of magnitude lower.", "collisions_per_site_and_s_at_10_Pa": [5600.0, 5100.0, 4700.0], "log10_chance_per_collision_if_the_way_in_is_free": {"rev-vdW-DF2": [-5.5, -5.2, -4.9], "r²SCAN+rVV10": [0.0, 0.0, 0.0], "optB88-vdW": [-3.8, -3.8, -3.7], "RPBE": [-30.5, -25.9, -22.5], "range": [30.5, 25.9, 22.5], "range_without_RPBE": [5.5, 5.2, 4.9]}}}, "in_rev-vdW-DF2": {"apart": {"MoF6*": "F to 1 Mo (×3)", "MoF5*": "F to 1 Mo (×2); Mo to a spectator's O"}, "along_the_path": {"before": {"eV_against_the_top_on_the_structures_mesh": -0.1, "parting_Mo1–F5_Å": 2.06, "bonded": "F to 2 Mo; F to 1 Mo (×2); Mo to a spectator's O"}, "top": {"eV_against_the_top_on_the_structures_mesh": 0.0, "parting_Mo1–F5_Å": 2.47, "bonded": "F to 2 Mo; F to 1 Mo (×2); Mo to a spectator's O"}, "after": {"eV_against_the_top_on_the_structures_mesh": -0.87, "parting_Mo1–F5_Å": 3.68, "bonded": "F to 2 Mo; F to 3 Mo; F to 1 Mo; Mo to a spectator's O"}}, "at_the_top": {"bonds_to_the_slab_Å": {"F3–Mo(s)": [2.2, 2.39], "F5–Mo(s)": [1.98], "F6–Mo(s)": [2.16]}, "own_bonds_Å": {"Mo1–F2": 1.83, "Mo1–F3": 2.19, "Mo1–F4": 1.85, "Mo1–F5": 2.47, "Mo1–F6": 2.04, "Mo1–F7": 1.83}, "bader_charge_e": -0.95, "bader_charges_e": {"Mo1": 2.63, "F2": -0.51, "F3": -0.71, "F4": -0.51, "F5": -0.66, "F6": -0.69, "F7": -0.51}, "work_function_eV": {"the_layer_alone": 6.63, "with_it": 6.78}, "moment_of_the_cell_μB": 1.13, "wavenumbers_cm-1": "97i 38 76 118 129 157 165 169 192 196 245 266 273 308 313 379 382 457 644 666 692", "to_the_nearest_spectators_Å": ["Mo1–O(l) 2.12", "F5–C(l) 2.59", "F6–C(l) 2.65"], "structure_Å": "Mo1 0.00 0.00 3.47; F2 0.53 1.56 4.28; F3 -1.33 0.34 1.76; F4 0.94 -0.93 4.76; F5 0.49 1.82 1.88; F6 1.44 -0.43 2.10; F7 -1.59 -0.15 4.37; Mo(s) -0.86 -0.70 -0.11; Mo(s) -1.79 1.81 -0.07; Mo(s) 0.96 1.85 -0.05; Mo(s) 1.89 -0.74 0.00; O(l) -0.55 -1.88 2.67; C(l) 3.02 2.33 1.83; C(l) 4.08 -0.26 1.88"}}, "notes": ["MoF5* is bound differently on the clean face (Mo to 4 Mo; F to 1 Mo (×4)), so the two faces' values are of unlike states.", "On the clean face, the saddle's mode hardly changes the reacting Mo–F distance, so it's mainly another motion, such as a turn, a slide or an approach to the slab.", "In RPBE the reactant lies above the free molecule at this structure, so barriers and rates from that state mean little there."], "doubts": ["The barrier to getting through the layer from the gas has no estimate here, and may be what limits this step.", "Some of these results are doubtful; see the notes after them."], "notes_on_the_results": {"doubts": ["In rev-vdW-DF2 4 of 5 starts of MoF5* on the clean face didn't stay as they were. The lowest of those became MoF4* + F*, 0.76 eV below the given state, which may be short-lived.", "On PET-MAD 55 of 64 starts of MoF5* on the clean face broke up, so it may split as it lands. Its state is only the lowest that stayed whole."]}, "run_times": ["a search for a fragment's layers with the learned potential PET-MAD (104 atoms): 2,762 s on 16 vCPUs (AMD EPYC).", "anneals by molecular dynamics, and relaxations with a learned potential, and not DFT (88 atoms): 91 s on one shared H100.", "relaxations with a learned potential, and not DFT (88 atoms): 1 s on one shared H100.", "rev-vdW-DF2 relaxation of a slab in our DFT code, 4 runs (88 atoms): 81 to 189 s each on 16 vCPUs (AMD EPYC).", "rev-vdW-DF2 single point on a slab in our DFT code, with a search for lower electronic states, 4 runs (88 to 95 atoms): 43 to 963 s each on 16 vCPUs (AMD EPYC, Intel Xeon).", "a search for a fragment's poses with the learned potential PET-MAD (71 atoms): 204 s on 16 vCPUs (AMD EPYC).", "a search for a step's saddles with the learned potential PET-MAD, 2 runs (71 to 95 atoms): 1,930 to 3,845 s each on 16 vCPUs (AMD EPYC, Intel Xeon).", "a search for a fragment's poses among spectators with the learned potential PET-MAD (95 atoms): 573 s on 16 vCPUs (Intel Xeon).", "rev-vdW-DF2 search for a saddle and its ends in our DFT code, with the learned potential PET-MAD choosing the steps (95 atoms): 4,667 s on 16 vCPUs (AMD EPYC).", "r²SCAN+rVV10 single point on a slab in our DFT code, with a search for lower electronic states, 2 runs (88 to 95 atoms): 214 to 1,089 s each on 16 vCPUs (AMD EPYC, Intel Xeon).", "optB88-vdW single point on a slab in our DFT code, with a search for lower electronic states, 2 runs (88 to 95 atoms): 65 to 419 s each on 16 vCPUs (AMD EPYC).", "RPBE single point on a slab in our DFT code, with a search for lower electronic states, 2 runs (88 to 95 atoms): 53 to 720 s each on 16 vCPUs (AMD EPYC, Intel Xeon).", "rev-vdW-DF2 force constants of an adsorbate by finite differences in our DFT code, 2 runs (95 atoms): 681 to 919 s each on 16 vCPUs (Intel Xeon)."]}